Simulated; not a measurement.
{"formula": "MgSb2Te4", "space_group": "R-3m", "property": "lattice thermal conductivity", "of": {"temperature_K": 600}, "method": {"name": "the phonons' Boltzmann equation with three-phonon, four-phonon and isotope scattering, and wave-like tunnelling between branches, on forces from r²SCAN+rVV10", "program": "The DFT code, phono3py 4.13 and FourPhonon 1.3, with our own scripts for the force constants", "known_error": "In our tests near 300 K, some in PBEsol, crystals that were too anharmonic for this method or had imaginary modes came out at 0.3 to 4 times the measured value."}, "notes": ["The crystal is taken as perfectly ordered, and any mixing of its elements on one kind of site, as in a solid solution, would usually lower the conductivity, and greatly if their masses differ widely.", "An element's sites are numbered in the order in which the structure lists them.", "Wavevectors q are in the reciprocal axes of the conventional cell.", "The values leave out spin–orbit coupling.", "The remaining notes are on the crystal's structure and ground state.", "The ground state's two gaps alone don't show whether spin–orbit coupling has inverted the bands.", "Without spin–orbit coupling, a narrow gap in r²SCAN+rVV10 of a compound of Sb, Te, Hg or Tl can be too wide as well as too narrow.", "With spin–orbit coupling a gap in r²SCAN+rVV10 is usually too narrow, unless the bands are inverted, so it needn't be nearer the real one than the gap without."], "caution": "Some of these results are doubtful; see the notes after them.", "structure": {"cell": {"a": 4.28, "c": 41.26}, "sites": [["Mg", "3a", 0, 0, 0], ["Sb", "6c", 0, 0, 0.4224], ["Te", "6c", 0, 0, 0.1295], ["Te", "6c", 0, 0, 0.2936]], "relaxed_in": "r²SCAN+rVV10", "starting_structure": "a calculated one from the Alexandria database"}, "values": {"conductivity_W_per_m_K": null}, "ground_state": {"method": "r²SCAN+rVV10", "program": "dft", "energy_above_hull_meV_per_atom": 14, "magnetic_order": "none"}, "notes_on_the_results": {"notes": ["The conductivity isn't settled, since in displacements as large as thermal motion's at 600 K the cubic forces are 31.8% of the harmonic ones, and we trust force constants of the lattice at rest only up to 30%. The fitted force constants give no imaginary phonon.", "Its phonons' widths are on average 9.3% of their frequencies, where we trust this perturbation theory only up to 8%. Without four-phonon scattering, whose calculated rates are unsure once they are so high, the mean width would be 6.1%. Much of the heat would pass by tunnelling between modes, which this method overestimates in a crystal of weakly bound layers, chains or molecules. The solution itself came to 0.85 W/(m K), as a mean over directions. That and the figures below may be far off, and count as no values. In our tests, crystals that were too anharmonic mostly came out at 0.4 to 0.9 times their measured conductivities, but CuI at 4 times. The force constants were fitted to the forces in 114 randomly displaced supercells, with Born charges found by perturbation theory with r²SCAN.", "By direction, the solution came to 1.07 W/(m K) in the plane of a and b, and 0.43 along c. The lowest isn't settled, since much of it is tunnelling between modes, which this method overestimates across weakly bound layers or chains.", "The heat capacity is 1.32 MJ/(m³ K). In displacements as large as classical thermal motion's, the cubic forces are 32% of the harmonic ones. The strongest bonds set that figure, which says little of a loosely held atom. Over all the modes, most of which carry little heat, the phonons' widths are on average 9.3% of their frequencies, and would be 6.1% without four-phonon scattering. Four-phonon collisions make 15% of the scattering of those that carry the heat.", "Half of the heat is carried by phonons below 35 cm⁻¹, and nine tenths below 82, in a spectrum that reaches 242. Half is carried by free paths of over 7.2 nm, in modes that hold 1.8% of the heat capacity. Half is carried by phonons that are faster than 1.5 km/s, and half by those that live longer than 5.0 ps. These medians follow whichever modes still carry the heat, so more scattering can raise them.", "By frequency, in steps of 20 cm⁻¹ from zero, the shares of the heat are 23, 34, 24, 8, 3 and 4%, with 3% above 120. By branch, counted from the lowest at each wavevector, the first 6 carry 25, 20, 25, 6, 6 and 5%, and the other 15 together 14%.", "These are the 8 modes with the largest shares of the heat on this mesh of 1,521 wavevectors, each with its number of equivalent wavevectors, its frequency, speed and lifetime, and their joint share: branch 3 at q = (0, 1/13, 1/3), ×6, 24 cm⁻¹, 3.2 km/s, 16 ps, 3.8%; branch 3 at q = (1/13, 0, 0), ×6, 24 cm⁻¹, 3.4 km/s, 11 ps, 3.2%; branch 3 at q = (0, 0, 1/3), ×2, 7 cm⁻¹, 2.5 km/s, 170 ps, 2.8%; branch 3 at q = (0, 1/13, 2/3), ×6, 25 cm⁻¹, 2.7 km/s, 18 ps, 2.2%; branch 2 at q = (1/13, 0, 1/3), ×6, 13 cm⁻¹, 1.9 km/s, 28 ps, 2.2%; branch 3 at q = (1/13, 0, 1/3), ×6, 26 cm⁻¹, 3.0 km/s, 9.8 ps, 1.9%; branch 1 at q = (1/13, 0, 1/3), ×6, 12 cm⁻¹, 1.6 km/s, 32 ps, 1.8%; branch 2 at q = (1/13, 0, 2/3), ×6, 14 cm⁻¹, 1.6 km/s, 41 ps, 1.8%. The modes nearest Γ also stand for the longer waves that the mesh misses, so their shares, and those of the lowest frequencies, depend on the mesh.", "It would be 17% higher without four-phonon scattering, the same with one isotope of each element, and 1% lower by relaxation times, which treat every collision as resisting the flow. Tunnelling between modes gives 24% of it, or 0.20 W/(m K), which is left out of the shares of the heat above. Our own correction for the longest sound waves, which phono3py's mesh samples poorly, gives 6% of the conductivity. In grains of 100 nm, whose walls scatter every phonon, it is 0.74 W/(m K), or 87% as much. That includes 0.20 W/(m K) of tunnelling, which was calculated again with the walls' scattering added to the modes' widths. Of the heat in those grains, tunnelling aside, half is carried below 40 cm⁻¹ and nine tenths below 88, and the lowest three branches carry 64%. Tunnelling isn't calculated again for the mean values without four-phonon scattering and with one isotope of each element, but is held at 0.20 W/(m K).", "By the fitted force constants, the lowest optical mode at Γ is 33 cm⁻¹, moving the atoms mostly perpendicular to c, with 51% of its kinetic energy on Sb and 49% on Te (39% on Te1 and 11% on Te2); and the lowest mode of the waves that double the cell, at q = (0, 0, 3/2), is 16 cm⁻¹, moving the atoms mostly perpendicular to c, with 59% of its kinetic energy on Te (29% on Te1 and 29% on Te2) and 38% on Sb. Under 40 cm⁻¹ the fit can be off by tens of cm⁻¹, and can hide a weak instability. A mode can be low because its atoms are heavy, so these shares needn't show which atom is held most loosely.", "At 600 K its phonons are strongly damped. Heat then also shifts their frequencies, which is left out, and can change the value by a third or more.", "A separate calculation of its harmonic spectrum, by frozen waves, found no imaginary mode at its own wavevectors."]}, "run_times": {"this_property": ["Drawing of randomly displaced supercells: 1 s on 4 vCPUs (Intel Xeon).", "r²SCAN+rVV10 single point, 114 runs: from 7 s (21 atoms, 16 k-points) to 24 s (35 atoms, 24 k-points) on 16 vCPUs (AMD EPYC), summing to 21 min.", "r²SCAN+rVV10 single point, 4 runs (35 atoms, 4 k-points): 16 to 21 s each on 4 vCPUs (AMD EPYC), summing to 73 s.", "r²SCAN DFPT permittivity and Born charges with their ground state (7 atoms, 196 k-points, further k-points of its own for the field's response): 38 s on 16 vCPUs (AMD EPYC).", "phono3py and FourPhonon, phonon Boltzmann transport with three-phonon scattering and randomly sampled four-phonon processes, after a fit of force constants to given forces (7 atoms, 1,521 three-phonon q-points): 4.2 min on 16 vCPUs (AMD EPYC).", "Together these used 7.1 vCPU-hours."]}}